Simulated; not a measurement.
{"formula": "Hg2ZnTe3", "space_group": "Cc", "property": "point defect", "of": {"defect": "Li on Zn's site"}, "method": {"name": "DD-RSH-CAM supercell at one k-point, with the atoms held where r²SCAN+rVV10 left them after a search in PBEsol, and corrected for its size", "program": "VASP 6.6.1, with our DFT code for the band gap and the permittivities, and pydefect 0.10.1 for the correction", "known_error": "Four deep acceptors' levels were 0.4 to 1.2 eV deeper than measured."}, "notes": ["Charges from +1 to −1 were calculated, in a supercell of 48 atoms whose images lie 11.9 Å apart. There, at one mean-value k-point, away from Γ, VASP relaxed eight defect structures with PBEsol, and then, with r²SCAN+rVV10, the best at each charge that the defect held. A relaxation stops, often at its first step in the second functional, once it is predicted to gain under 4 meV more in the first or 8 meV in the second, and that gain is counted. One that runs out of steps may have up to 50 meV left. The size correction (after Kumagai and Oba) uses a static permittivity of 16.3 to 16.6 by axis, from our DFT code's perturbation theory with r²SCAN. That functional gives this crystal a direct gap of only 0.23 eV, so the permittivity is a rough one, from a coarse k-mesh that avoids the points of high symmetry.", "Only the nearest neighbours are listed, so longer bonds may be left out.", "A shallow level's depth isn't the hybrid's own, since the model takes its mass and permittivity from the study in r²SCAN.", "The remaining notes are on the crystal's structure and ground state.", "With spin–orbit coupling a gap in r²SCAN+rVV10 is usually too narrow, so it needn't be nearer the real one than the gap without."], "caution": "Some of these results are doubtful; see the notes after them.", "values": {"host_band_gap_eV": 0.89, "stable_charges": [0, -1], "transition_levels": [{"charges": "0/-1", "above_valence_band_eV": 0.01, "below_conduction_band_eV": 0.87, "kind": "shallow acceptor"}]}, "structure": {"cell": {"a": 7.79, "b": 13.539, "c": 7.785, "beta": 109.25}, "sites": [["Hg", "4a", 0, 0.0847, 0], ["Hg", "4a", 0.0037, 0.2551, 0.4996], ["Zn", "4a", 0.0009, 0.42, 0.9984], ["Te", "4a", 0.1163, 0.4261, 0.3588], ["Te", "4a", 0.1212, 0.2603, 0.8824], ["Te", "4a", 0.1428, 0.0846, 0.3833]], "relaxed_in": "r²SCAN+rVV10", "starting_structure": "a calculated one from the Alexandria database"}, "ground_state": {"method": "r²SCAN+rVV10", "program": "our DFT code", "energy_above_hull_meV_per_atom": 5, "magnetic_order": "none"}, "notes_on_the_results": {"notes": ["Those differ slightly, which adds to the error of any difference between the runs, and can by itself fail a check.", "VASP then ran DD-RSH-CAM on two of the defect's structures and on the perfect cell, with the atoms held. Those are the states that were stable in r²SCAN or might become so, and the hybrid hasn't tested any other charge. The valence-band top is the perfect cell's highest level, moved by r²SCAN's step from its k-point to the true top, and the gap of 0.9 eV is DD-RSH-CAM's by our DFT code. Spin–orbit coupling is left out, and may narrow that gap by up to a few tenths of an eV. DD-RSH-CAM's share of exact exchange falls from 100% at short range to 8% at long range, which is the inverse of the crystal's electronic permittivity, and is half way between at 0.4 Å.", "As the Fermi level rises through the gap, the defect's charge goes from 0 to −1. (0/−1) is shallow: no deeper state of its hole was found, and a hydrogen-like model with a calculated band mass of 0.29 free-electron masses binds it by roughly 0.014 eV. No positive state was found to be stable in the gap.", "Counting from the valence-band top, the study from r²SCAN+rVV10's energies, in HSE06's gap of 0.7 eV, has (0/−1) shallow, about 0.014 eV from the valence-band top by a hydrogen-like model.", "At a charge of −1, it has 4 Te at 2.67 Å, where Zn had 4 Te at 2.64 Å.", "In DD-RSH-CAM some of the charge is in a band at a charge of 0, so that state is left out.", "These further numbers aren't settled. A state at a charge of 0 isn't counted, since some of the charge is in a band. If it is counted, then by DD-RSH-CAM's own states, at 0 and −1, (0/−1) lies 0.15 eV above the valence-band top. The energy of so spread a hole depends on the cell. At its one k-point, the perfect crystal's highest filled level lies 0.12 eV below the valence-band top, and the hole gains up to 0.13 eV by exchange with itself.", "The remaining notes are on the crystal's structure and ground state.", "In r²SCAN+rVV10, a gap as narrow as this crystal's is often half the real one, or less."]}, "run_times": {"this_property": ["Our DFT code, r²SCAN DFPT permittivity and Born charges with their ground state (12 atoms, 108 k-points, 240-point k-mesh for the density and further k-points of its own for the field's response): 4.3 min on 16 vCPUs (AMD EPYC).", "Our DFT code, RPA@r²SCAN dielectric matrix at one q-point with its ground state (12 atoms, 1 k-point, 1,617 empty bands, 150 eV screening cutoff): 25 s on 16 vCPUs (AMD EPYC).", "Our DFT code, DD-RSH-CAM single point (12 atoms, 36 k-points): 4.1 min on 16 vCPUs (AMD EPYC).", "Our DFT code, DD-RSH-CAM's screened stand-in single point with band energies (12 atoms, 36 k-points, bands at 5 k-points): 5.8 min on 16 vCPUs (AMD EPYC).", "Our DFT code, r²SCAN single point, 2 runs (12 atoms): 32 s (3×3×3 k-mesh) and 72 s (108 k-points) on 4 vCPUs (Intel Xeon).", "Our DFT code, r²SCAN single point with band energies, 4 runs (12 atoms): from 21 s (60 k-points, bands at 4 k-points) to 75 s (4×4×4 k-mesh, bands at 94 k-points) on 4 vCPUs, summing to 2.6 min.", "Our DFT code, HSE06 single point (12 atoms, 36 k-points): 1.7 min on 16 vCPUs (AMD EPYC).", "Our DFT code, HSE06 single point with band energies (12 atoms, 36 k-points, bands at 5 k-points): 4.6 min on 16 vCPUs (Intel Xeon).", "Our DFT code, r²SCAN DFPT permittivity and Born charges with their ground state (12 atoms, 3×3×3 k-mesh): 14 min on 4 vCPUs (AMD EPYC 9R45).", "Our DFT code, r²SCAN DFPT Γ-point phonons with their ground state (12 atoms, 3×3×3 k-mesh): 3.7 min on one H100 GPU.", "pydefect, finite-size charge corrections, 8 runs: 2 to 4 s each on 4 vCPUs (AMD EPYC), summing to 21 s.", "Its runs, timed or not, include those on the perfect crystal, and the semilocal search for the defect's structures."]}}